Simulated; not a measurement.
{"formula": "MgInAlSe4", "space_group": "I-4", "property": "lattice thermal conductivity", "of": {"temperature_K": 600}, "method": {"name": "the phonons' Boltzmann equation with three-phonon, four-phonon and isotope scattering, and wave-like tunnelling between branches, on forces from r²SCAN+rVV10", "program": "The DFT code, phono3py 4.13 and FourPhonon 1.3, with our own scripts for the force constants", "known_error": "In our test of r²SCAN near 300 K on 44 crystals that are bonded in three dimensions, it lay typically 13% above single crystals' measured values and 50% above polycrystals', and one in ten was off by a factor of 2."}, "notes": ["In and Al are ordered here on sites with like surroundings, over which a real sample may mix them at random. The conductivity is the ordered model's. Scattering by disorder is left out, so the disordered alloy's may be several times lower, above all where it mixes unlike masses.", "The conductivity is a mean over directions, for the perfect lattice as it is at 0 K, whether or not that survives to this temperature.", "The force constants were fitted to the forces in 206 randomly displaced supercells, with Born charges found by perturbation theory with r²SCAN.", "The strongest bonds set the cubic forces' share, which says little of a loosely held atom.", "The carriers' medians are weighted by the heat that each mode carries, and that of the free path needn't be the product of the other two. These medians follow whichever modes still carry the heat, so more scattering can raise them.", "Branches are counted from the lowest at each wavevector.", "The phonons' mesh has 1,694 wavevectors, and a listed mode's share of the heat is that of all its equivalent wavevectors together. The modes nearest Γ also stand for the longer waves that the mesh misses, so their shares, and those of the lowest frequencies, depend on the mesh. The four-phonon rates are sampled at random, so the lifetime and share of a mode that is scattered mostly that way can be far off.", "Tunnelling between branches is in the conductivity, and is left out of the shares of the heat and of the medians.", "Wavevectors q are in the reciprocal axes of the conventional cell.", "The remaining notes are on the crystal's structure and ground state.", "The gap in r²SCAN+rVV10 is typically 20 to 30% too narrow, by our tests."], "structure": {"cell": {"a": 5.88, "c": 10.892}, "sites": [["Mg", "2a", 0, 0, 0], ["In", "2b", 0, 0, 0.5], ["Al", "2c", 0, 0.5, 0.25], ["Se", "8g", 0.2483, 0.2485, 0.1409]], "relaxed_in": "r²SCAN+rVV10", "starting_structure": "a calculated one from the Alexandria database"}, "values": {"conductivity_W_per_m_K": 2.6, "conductivity_by_axis_W_per_m_K": {"a": 2.2, "b": 2.2, "c": 3.3}, "isotopically_pure_conductivity_W_per_m_K": 2.6, "conductivity_in_100_nm_grains_W_per_m_K": 1.7, "conductivity_by_axis_within_one_100_nm_grain_W_per_m_K": {"a": 1.5, "b": 1.5, "c": 2.1}, "frequency_below_which_heat_is_carried_in_100_nm_grains_cm-1": {"50%": 40, "90%": 87}, "percent_of_heat_by_the_lowest_three_branches_in_100_nm_grains": 84, "lattice_thermal_diffusivity_mm2_per_s": 1.7, "isochoric_heat_capacity_MJ_per_m3_K": 1.51, "heat_carriers": {"median_free_path_nm": 45, "median_speed_km_per_s": 2.0, "median_lifetime_ps": 19, "percent_of_heat_capacity_that_carries_half_the_heat": 0.96}, "frequency_below_which_heat_is_carried_cm-1": {"50%": 33, "90%": 66}, "percent_of_heat_by_frequency_cm-1": {"0 to 10": 4, "10 to 20": 19, "20 to 30": 20, "30 to 40": 22, "40 to 50": 17, "50 to 60": 7, "60 to 70": 2, "70 to 80": 1, "80 to 90": 2, "90 to 100": 2, "over 100": 3}, "percent_of_heat_by_branch": {"1": 36, "2": 31, "3": 23, "4": 1, "5": 1, "6": 2, "7 to 21": 7}, "modes_that_carry_the_most_heat": [{"branch": 3, "at": "q = (1/11, 0, 1/7)", "equivalent_wavevectors": 8, "frequency_cm-1": 27, "speed_km_per_s": 3.8, "lifetime_ps": 33, "percent_of_heat": 3.1}, {"branch": 3, "at": "q = (1/11, 0, 0)", "equivalent_wavevectors": 4, "frequency_cm-1": 17, "speed_km_per_s": 3.3, "lifetime_ps": 58, "percent_of_heat": 2.6}, {"branch": 2, "at": "q = (1/11, 0, 0)", "equivalent_wavevectors": 4, "frequency_cm-1": 13, "speed_km_per_s": 2.5, "lifetime_ps": 100, "percent_of_heat": 2.6}, {"branch": 2, "at": "q = (1/11, 0, 1/7)", "equivalent_wavevectors": 8, "frequency_cm-1": 17, "speed_km_per_s": 2.5, "lifetime_ps": 59, "percent_of_heat": 2.5}, {"branch": 1, "at": "q = (1/11, 0, 0)", "equivalent_wavevectors": 4, "frequency_cm-1": 10, "speed_km_per_s": 2.0, "lifetime_ps": 150, "percent_of_heat": 2.5}, {"branch": 1, "at": "q = (1/11, 1/11, 1/7)", "equivalent_wavevectors": 8, "frequency_cm-1": 14, "speed_km_per_s": 2.2, "lifetime_ps": 69, "percent_of_heat": 1.9}, {"branch": 1, "at": "q = (1/11, 0, 1/7)", "equivalent_wavevectors": 8, "frequency_cm-1": 10, "speed_km_per_s": 1.6, "lifetime_ps": 110, "percent_of_heat": 1.8}, {"branch": 3, "at": "q = (1/11, 1/11, 1/7)", "equivalent_wavevectors": 8, "frequency_cm-1": 35, "speed_km_per_s": 3.7, "lifetime_ps": 21, "percent_of_heat": 1.7}], "heat_capacity_weighted_anharmonic_linewidth_percent_of_frequency": 2.6, "cubic_forces_at_classical_thermal_displacements_percent_of_harmonic": 27, "four_phonon_percent_of_heat_carrying_phonons_scattering": 16, "tunnelling_percent_of_conductivity": 3}, "ground_state": {"method": "r²SCAN+rVV10", "program": "dft", "energy_above_hull_meV_per_atom": 4, "magnetic_order": "none"}, "notes_on_the_results": {"notes": ["The conductivity would be 21% higher without four-phonon scattering, and 1% lower in the relaxation-time approximation.", "Our own correction for the longest sound waves, which phono3py's mesh samples poorly, gives 10% of the conductivity.", "The grains' walls are taken to scatter every phonon. The conductivity in grains includes 0.09 W/(m K) of tunnelling, which was calculated again with the walls' scattering added to the modes' widths. The values by axis within one grain include tunnelling.", "Tunnelling isn't calculated again for the mean values without four-phonon scattering and with one isotope of each element, but is held at 0.09 W/(m K).", "By the fitted force constants, the lowest optical mode at Γ is 72 cm⁻¹, with 73% of its kinetic energy on Se and 22% on In; and the lowest mode of the waves that double the cell, at q = (1/2, 1/2, 0), is 40 cm⁻¹, with 60% of its kinetic energy on Se and 30% on In. Under 40 cm⁻¹ the fit can be off by tens of cm⁻¹, and can hide a weak instability. A mode can be low because its atoms are heavy, so these shares needn't show which atom is held most loosely.", "A separate calculation of its harmonic spectrum, by frozen waves, found no imaginary mode at its own wavevectors."]}, "run_times": {"this_property": ["Drawing of randomly displaced supercells: 1 s on 4 vCPUs (Intel Xeon).", "r²SCAN+rVV10 single point, 154 runs: from 7 s (28 atoms, 9 k-points) to 18 s (28 atoms, 12 k-points) on 16 vCPUs, summing to 31 min.", "r²SCAN+rVV10 single point, 56 runs: from 14 s (21 atoms, 9 k-points) to 27 s (28 atoms, 2×2×2 k-mesh) on 4 vCPUs (AMD EPYC), summing to 18 min.", "r²SCAN DFPT permittivity and Born charges with their ground state (7 atoms, 75 k-points, further k-points of its own for the field's response): 21 s on 16 vCPUs (AMD EPYC).", "phono3py and FourPhonon, phonon Boltzmann transport with three-phonon scattering and randomly sampled four-phonon processes, after a fit of force constants to given forces (7 atoms, 1,694 three-phonon q-points): 4.3 min on 16 vCPUs (Intel Xeon).", "Together these used 11 vCPU-hours."]}}